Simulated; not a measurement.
{"film": "amorphous Ga–Zn oxide (Ga:Zn = 1:1)", "defect": "an oxygen vacancy", "method": "Plane-wave PAW DFT in VASP 6.6.1, with the potentials In_d, Ga_d_GW, Zn, O and H, at 450 eV, in a periodic amorphous cell of about 72 metal atoms, made self-consistent at the one k-point (¼, ¼, ¼). Each run begins with a rough one in PBEsol, which in a charged cell gives a BRMIX warning, as it starts from neutral atoms. Every run is a single point at a structure that r²SCAN relaxed in our DFT code, in a cell that a learned potential had quenched. A defect's structure is a minimum from a search about one site. It needn't be the lowest there, nor its charge the stable one. The cell has one defect for about 100 O, and a uniform background cancels any charge. Its O are matched to the perfect film's by the least movement, which also names any vacant site, and a distance from the defect is from the nearest of that site and its H. The O K edge is the absorption of X-rays by one O's 1s electron, in the dipole approximation, as the mean of three polarisations. The cell is made self-consistent, without spin, with a whole 1s electron or half of one taken from that O and from the cell, in the meta-GGA r²SCAN or LAK. With that density held, the empty levels are found at four special k-points. A line's energy is its level, plus the cost in total energy of the whole hole in the same functional, plus one constant for each method, which puts crystalline ZnO's highest peak at 537.6 eV, the median of seven published spectra, which span 1.1 eV. Lines are Gaussians, 1 eV wide at half height, and there are no vibrations or excitations of a second electron. Everything is for 528 to 548 eV. The edge is where the cross-section first reaches 0.25 Mb, the mean energy is weighted by it, and a peak is a maximum that stands out by 3% of the highest. An initial-state shift is the depth of r²SCAN's 1s level with no hole, less the mean in the perfect cell. For that, the levels of the half of the atoms that lie furthest from the defect are aligned with the perfect cell's. The O is the hydroxyl's, or at a vacancy the one within 4 Å whose level the vacancy changes most, up or down. It's compared with the O at the same site of the perfect film. A film's spectrum would be the mean over all its O. The initial-state shifts aren't corrected for the charged defect's periodic images or background. In, Ga and Zn count as bonded to O within 2.65, 2.35 and 2.5 Å, and to H within 2.45, 2.2 and 2.25, and H to O within 1.3.", "film's_making": "The film is modelled by 8 cubic, periodic and stoichiometric cells of 162 atoms, with no surface and no hydrogen of their own. A learned potential cooled each from a melt, at 10 K/ps from 1,900 to 700 K, at no pressure. r²SCAN relaxed the cells to zero pressure, though a cube keeps a shear stress of about 1 GPa, and aged them: it put a vacancy (neutral, and +2) or a proton at each O, or a hydride beside each metal atom, relaxed, undid that and relaxed again, and kept any form that was over 0.04 eV lower with no O–O or metal–metal bond. A wider search can still find lower ones. A sputtered or ALD film isn't made so, and its structure may differ.", "known_errors": "At three sites in r²SCAN with a whole hole, a 3×3×3 mesh in place of the four k-points changed the cross-section by 1% on average, and moved the edge and peaks by at most 0.1 eV, though a faint peak can come or go. No larger cell was tried, and no second code has repeated a spectrum.", "lab_check": "Six measured peaks of crystalline β-Ga₂O₃, In₂O₃ and Mg(OH)₂ were compared with our nearest ones. On the scale that we had fixed beforehand, from the highest peaks of ZnO and MgO, r²SCAN's with a whole hole were 1.0 eV off on average, or 30% of the peaks' spacing, which misses our bar of 15%. That matched different peaks of MgO, so after seeing the spectra we set the scale here on ZnO alone. On it the miss is 0.5 eV (15%) with a whole hole in either functional, which is no fresh test. Half a hole does as well on the oxides, but gives no separate first peak in the hydroxide. The heights weren't checked, and we found no measured spectrum of a film like these or of a defect.", "series": "O K edges: oxygen vacancies in amorphous Ga–Zn oxide (Ga:Zn = 1:1)", "cell": {"name": "cell 4, site 148", "atoms_with_no_defect": "Ga36 Zn36 O90", "side_Å": 12.64, "film's_density_g/cm³": 5.17}, "charge": "+2", "metals_about_the_vacant_site_in_the_perfect_film": "Ga2Zn2", "atoms_within_4_Å_of_the_defect_or_described_below,_by_their_numbers_in_this_cell,_xyz_in_Å": "the vacant site: 0.00 0.00 0.00; Ga 10: -1.72 0.31 0.78; O 154: -0.30 1.28 1.57; Zn 71: 0.54 -1.83 1.16; Zn 51: 1.64 1.00 1.23; O 115: -1.66 -1.58 0.72; O 108: 1.23 -2.44 -0.56; O 145: 2.26 -0.81 1.50; O 88: -2.72 0.68 -0.69; O 138: 2.27 2.15 -0.23; O 114: -0.14 -1.28 -2.97; O 98: 2.03 0.00 -2.58; Ga 21: 1.60 -1.78 -2.28; Zn 45: 1.37 2.75 -1.80; O 91: -2.50 0.47 2.52; O 150: -0.03 -2.04 2.95; Zn 57: -1.89 -1.61 2.83; Zn 60: 3.26 -2.02 0.31; O 81: -0.39 3.00 -2.48; Ga 4: -1.20 2.11 3.08; Zn 56: -2.60 -2.97 -0.35", "about_this_form": ["The film doesn't go back once this defect is undone, so its changes include a lasting rearrangement."], "O": "atom 88", "is": "the most changed O within 4 Å", "neighbours_(and_how_many_O_each_metal_has)": "Ga at 1.82 Å (4 O), Zn at 1.89 Å (3 O), Ga at 1.89 Å (4 O)", "from_the_defect_Å": 2.89, "in_the_perfect_film": "Ga at 1.83 Å (4 O), Zn at 1.89 Å (4 O), Ga at 1.90 Å (5 O)", "moved_from_there_Å": 0.22, "initial-state_shift_in_r²SCAN_eV": 0.39, "of_which_the_change_from_the_perfect_film_eV": 0.85, "absorption_in_the_perfect_film": {"cross-section_in_Mb_at_every_0.5_eV_from_528_eV": {"r²SCAN, whole hole": "0.00 0.00 0.00 0.00 0.00 0.00 0.01 0.04 0.12 0.28 0.48 0.71 0.90 0.87 0.75 0.70 0.75 0.85 0.80 0.80 0.98 0.98 0.79 0.65 0.64 0.68 0.67 0.61 0.49 0.39 0.36 0.37 0.39 0.42 0.44 0.45 0.43 0.36 0.31 0.30 0.30", "r²SCAN, half a hole": "0.00 0.00 0.00 0.00 0.00 0.01 0.03 0.07 0.15 0.26 0.37 0.54 0.75 0.85 0.79 0.73 0.77 0.83 0.77 0.84 1.10 1.17 1.00 0.86 0.83 0.85 0.88 0.83 0.67 0.53 0.48 0.47 0.48 0.52 0.57 0.58 0.50 0.42 0.37 0.35 0.36", "LAK, whole hole": "0.00 0.00 0.00 0.00 0.00 0.00 0.01 0.05 0.14 0.29 0.47 0.70 0.89 0.87 0.75 0.71 0.81 0.85 0.74 0.78 0.98 0.94 0.73 0.59 0.59 0.64 0.63 0.57 0.46 0.37 0.34 0.35 0.38 0.41 0.45 0.46 0.42 0.35 0.31 0.31 0.30"}, "peaks_in_eV_(and_Mb)": {"r²SCAN, whole hole": "534.1 (0.92), 536.6 (0.85), 538.2 (1.02), 540.6 (0.68), 545.4 (0.45)", "r²SCAN, half a hole": "534.5 (0.85), 536.4 (0.83), 538.3 (1.19), 541.1 (0.88), 545.3 (0.58)", "LAK, whole hole": "534.2 (0.91), 536.3 (0.86), 538.2 (1.01), 540.6 (0.64), 545.4 (0.46)"}, "edge_eV": {"r²SCAN, whole hole": 532.43, "r²SCAN, half a hole": 532.48, "LAK, whole hole": 532.39}, "mean_energy_eV": {"r²SCAN, whole hole": 539.03, "r²SCAN, half a hole": 539.47, "LAK, whole hole": 538.99}}, "absorption_with_the_defect": {"cross-section_in_Mb_at_every_0.5_eV_from_528_eV": {"r²SCAN, whole hole": "0.00 0.00 0.00 0.00 0.00 0.00 0.01 0.06 0.14 0.29 0.60 0.78 0.74 0.81 0.95 0.98 0.89 0.93 0.99 0.94 0.83 0.71 0.59 0.55 0.54 0.52 0.50 0.46 0.40 0.39 0.38 0.37 0.37 0.36 0.35 0.37 0.40 0.40 0.39 0.40 0.41", "r²SCAN, half a hole": "0.00 0.00 0.00 0.00 0.00 0.00 0.02 0.08 0.16 0.28 0.43 0.55 0.65 0.71 0.91 1.02 0.99 1.06 1.14 1.14 1.02 0.87 0.79 0.77 0.76 0.74 0.68 0.55 0.49 0.48 0.48 0.49 0.47 0.44 0.43 0.45 0.45 0.44 0.44 0.46 0.44", "LAK, whole hole": "0.00 0.00 0.00 0.00 0.00 0.00 0.02 0.09 0.16 0.36 0.66 0.72 0.70 0.81 0.94 0.95 0.88 0.96 1.02 0.92 0.77 0.63 0.54 0.51 0.50 0.48 0.46 0.44 0.39 0.37 0.36 0.36 0.36 0.35 0.35 0.37 0.39 0.39 0.40 0.41 0.40"}, "peaks_in_eV_(and_Mb)": {"r²SCAN, whole hole": "533.5 (0.78), 535.3 (0.99), 537.0 (0.99)", "r²SCAN, half a hole": "537.2 (1.16)", "LAK, whole hole": "533.3 (0.73), 535.2 (0.97), 536.9 (1.02)"}, "edge_eV": {"r²SCAN, whole hole": 532.41, "r²SCAN, half a hole": 532.4, "LAK, whole hole": 532.29}, "mean_energy_eV": {"r²SCAN, whole hole": 538.82, "r²SCAN, half a hole": 539.22, "LAK, whole hole": 538.76}}, "change_from_the_perfect_film_eV": {"edge": {"r²SCAN, whole hole": -0.02, "r²SCAN, half a hole": -0.08, "LAK, whole hole": -0.11}, "mean energy": {"r²SCAN, whole hole": -0.21, "r²SCAN, half a hole": -0.25, "LAK, whole hole": -0.23}}, "run_times": ["r²SCAN ground state, with core levels and field gradients, in VASP, 2 runs (161 to 162 atoms): 352 to 543 s each on 16 vCPUs (AMD EPYC).", "r²SCAN single point with a core hole, and its absorption at that density, in VASP, 2 runs (161 to 162 atoms): 1,624 to 2,009 s each on 16 vCPUs (AMD EPYC).", "r²SCAN single point with half a core hole, and its absorption at that density, in VASP, 2 runs (161 to 162 atoms): 1,970 to 2,016 s each on 16 vCPUs (AMD EPYC).", "LAK single point with a core hole, and its absorption at that density, in VASP, 2 runs (161 to 162 atoms): 1,435 to 1,732 s each on 16 vCPUs (Intel Xeon).", "LAK ground state, with core levels and field gradients, in VASP, 2 runs (161 to 162 atoms): 683 to 723 s each on 16 vCPUs (AMD EPYC)."]}